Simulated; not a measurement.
{"formula": "BaCaAg2Sb2", "space_group": "P-3m1", "property": "surface energy and work function", "of": {"face": "(0 0 0 1)", "termination": "half a plane of Ca, with Ag at 1.70 Å beneath it as cut"}, "method": {"name": "r²SCAN+rVV10 on a slab", "program": "dft", "known_error": "In our r²SCAN tests, work functions were 0.2 eV too low on average and up to 0.7 (37 faces of 16 crystals), and five elements' mean surface energies within 21% of measurement; compounds' are untested."}, "notes": ["The surface stress is rough: in our test on one face of a metal, it went from 0.8 to 1.9 N/m with the mesh and the thickness.", "The cut leaves half of one plane on each side, and a face that ends in a whole plane can have very different values.", "The cut breaks 15.2 Ca–Ag (3.24 Å) and 15.2 Ca–Sb (3.38 Å) bonds per nm², for the two new faces together.", "The slab is bare and stoichiometric. A learned potential (PET-OMat) chose its cut and starting positions, from which r²SCAN+rVV10 relaxed it. A reconstruction may have been missed, and no other thickness was tried.", "The values leave out spin–orbit coupling."], "caution": "Some of these results are doubtful; see the notes after them.", "structure": {"cell": {"a": 4.774, "c": 8.475}, "sites": [["Ba", "1a", 0, 0, 0], ["Ca", "1b", 0, 0, 0.5], ["Ag", "2d", "1/3", "2/3", 0.3], ["Sb", "2d", "1/3", "2/3", 0.7315]], "relaxed_in": "r²SCAN+rVV10", "starting_structure": "a calculated one from the Alexandria database", "slab": {"atoms": 24, "thickness_A": 17.0, "surface_cell": {"a": 4.77, "b": 8.27, "gamma": 90.0}}}, "values": {"surface_energy_J_per_m2": 0.9, "work_function_eV": null, "tensile_surface_stress_averaged_over_directions_N_per_m": -0.3, "outer_atoms_move_out_from_slab_middle_A": {"Ca": -0.43}}, "ground_state": {"method": "r²SCAN+rVV10", "program": "dft", "energy_above_hull_meV_per_atom": 1, "magnetic_order": "none"}, "notes_on_the_results": {"notes": ["Those differ slightly, which adds to the error of any difference between the runs, and can by itself fail a check.", "The crystal has next to no gap, but the slab has one of 0.35 eV, and its Fermi level is taken at the middle of that. So its levels are unreliable, and aren't given as values.", "Another cut of this face gives 0.89 J/m².", "The remaining notes are on the crystal's structure and ground state.", "In r²SCAN+rVV10, a gap as narrow as this crystal's is often half the real one, or less."]}, "run_times": {"this_property": ["The learned potential PET-OMat, first guess at the structure, which DFT may not use (6 atoms): 7 s on 4 vCPUs (Intel Xeon).", "The learned potential PET-OMat, screening and relaxations of candidate slabs, 3 runs (at most 112 atoms): from 24 s (1 face) to 3.8 min (12 faces) on 16 vCPUs, summing to 5.0 min.", "r²SCAN+rVV10 relaxation in a fixed cell, 5 runs (cell with vacuum): from 55 s (24 atoms, 40 k-points, 4 steps) to 89 s (48 atoms, 20 k-points, 7 steps) on 16 vCPUs, summing to 5.7 min.", "r²SCAN+rVV10 single point, 8 runs: from 32 s (6 atoms, 1,344 k-points) to 81 s (12 atoms, 672 k-points) on 16 vCPUs, summing to 7.6 min.", "r²SCAN+rVV10 single point (24 atoms, 84 k-points, cell with vacuum): 2.4 min on 16 vCPUs (AMD EPYC).", "r²SCAN+rVV10 single point with band energies, 3 runs (cell with vacuum): from 40 s to 2.3 min (both of those: 24 atoms, 84 k-points, bands at 22 k-points) on 16 vCPUs, summing to 4.6 min.", "Together these used 6.7 vCPU-hours.", "These runs were for 5 cuts of its faces together."]}}